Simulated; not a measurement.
{"formula": "LaBiO3", "space_group": "C2/c", "property": "Bader charges", "method": {"name": "r²SCAN, with Bader's analysis of the density", "program": "our DFT code", "known_error": "In our tests on over 100 crystals, our DFT code's and VASP's mean charges of an element differed by 0.01 e in the median, and by about 0.3 e at most, in perchlorates, where our DFT code's match a calculation with all the electrons."}, "notes": ["A Bader charge is not an oxidation state: in a salt it's usually smaller, and in an alloy it also counts how the atoms share the space.", "Our own script averages the atoms' charges, and gives any maximum of the density on a bond between two like atoms of a non-metal or metalloid to those atoms.", "The values leave out spin–orbit coupling.", "The remaining notes are on the crystal's structure and ground state.", "With spin–orbit coupling a gap in r²SCAN is usually too narrow, so it needn't be nearer the real one than the gap without."], "caution": "The crystal's structure or ground state is in some doubt; see the notes after the results.", "structure": {"cell": {"a": 10.964, "b": 6.591, "c": 11.242, "beta": 108.61}, "sites": [["La", "4c", 0.25, 0.25, 0], ["La", "4e", 0, 0.2439, 0.25], ["Bi", "8f", 0.1347, 0.3526, 0.6375], ["O", "8f", 0.074, 0.3449, 0.0788], ["O", "8f", 0.1491, 0.4564, 0.8185], ["O", "8f", 0.1819, 0.0482, 0.3651]], "relaxed_in": "r²SCAN", "starting_structure": "a calculated one from the Alexandria database"}, "values": {"mean_charges_e": {"La": 2.17, "Bi": 1.76, "O": -1.31}, "mean_basin_volumes_Å3": {"La": 20.0, "Bi": 25.2, "O": 17.0}}, "ground_state": {"method": "r²SCAN", "program": "our DFT code", "energy_above_hull_meV_per_atom": 89, "magnetic_order": "none"}, "notes_on_the_results": {"notes": ["The remaining notes are on the crystal's structure and ground state.", "The crystal's relaxation began in space group Cc with 20 atoms in the primitive cell, and ended within 0.03 Å of the higher symmetry of space group C2/c.", "Another structure of this formula, one built by analogy with a form of LaAsO₃, in space group P2_1/m, lies 10 meV per atom below the crystal.", "Without spin–orbit coupling, a wide gap in r²SCAN of an oxide of Bi is typically within about 10% of the measured edge of absorption."]}, "run_times": {"this_property": ["Our DFT code, r²SCAN single point with Bader charges (20 atoms, 96 k-points): 21 s on 16 vCPUs (AMD EPYC)."]}}